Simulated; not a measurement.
{"formula": "CeRu4P12", "space_group": "Im-3", "property": "relaxed structure and ground state", "method": {"name": "PBE", "program": "VASP 6.6.1", "in_general": "The crystal is relaxed with density functional theory in VASP, a plane-wave PAW code, using PBE, a GGA functional, with spin. DFT starts from a learned potential's guess (PET-MAD or PET-OMat) where that lies near the starting structure, and from the starting structure too where the guess goes far. A few collinear magnetic orders are tried wherever a moment survives, and the relaxation keeps the starting symmetry unless such an order lowers it. All this is at 0 K, for perfectly ordered crystals, without zero-point energy, spin–orbit coupling, a Hubbard U or long-range dispersion forces. VASP gives the energies, forces and stresses, and our own optimiser moves the atoms and the cell, with the stress corrected for the finite cutoff."}, "notes": ["Ce's 4f electrons are in the valence. Functionals often place such levels poorly, and we haven't tested PBE on them."], "values": {"volume_Å3_per_atom": 15.55, "density_g_per_cm3": 5.75, "formation_energy_eV_per_atom": -0.71, "band_gap_eV": 0.17, "least_direct_gap_eV": 0.17, "magnetic_order": "none"}, "structure": {"cell": {"a": 8.086}, "sites": [["Ce", "2a", 0, 0, 0], ["Ru", "8c", 0.25, 0.25, 0.25], ["P", "24g", 0, 0.144, 0.3558]], "relaxed_in": "PBE", "starting_structure": "a calculated one from the Materials Project", "before_relaxation": {"space_group": "Im-3", "cell": {"a": 8.055}, "sites": [["Ce", "2a", 0, 0, 0], ["Ru", "8c", 0.25, 0.25, 0.25], ["P", "24g", 0, 0.1433, 0.3565]]}}, "notes_on_the_results": {"notes": ["Relaxed CeRu₄P₁₂: space group Im-3, 17 atoms in the primitive cell, 15.55 Å³ per atom, 5.75 g/cm³", "Neighbours: Ce has 12 P at 3.10 Å and 8 Ru at 3.50 Å. Ru has 6 P at 2.36 Å and 2 Ce at 3.50 Å [RuP₆ octahedron, angles 82 to 98°]. P has 2 P at 2.33 Å, 2 Ru at 2.36 Å and 1 Ce at 3.10 Å.", "Formation energy: −0.710 eV per atom, from fcc Ce (space group Fm-3m), hcp Ru (space group P6_3/mmc) and black P (space group Cmce; measured enthalpies usually start from red P or else from white P, which lies higher).", "Magnetism: no moments survive from a start with parallel spins.", "Band gap (PBE): 0.17 eV, direct, at Γ. The conduction bands are as low at a point near k = (0.42, 0, 0.27), to within 0.01 eV. Here k is in the reciprocal axes of the conventional cell."]}, "run_times": {"this_calculation": ["VASP, PBE single point, 3 runs (17 atoms): from 72 s (5×5×5 k-mesh) to 1.8 min (3×3×3 k-mesh, spin-polarised, light settings) on 32 vCPUs, summing to 4.6 min.", "The learned potential PET-OMat, finite-difference Hessian to precondition DFT's relaxation (17 atoms): 10 s on 4 vCPUs (AMD EPYC).", "VASP, PBE relaxation (17 atoms, 32 k-points, 3 steps): 74 s on 32 vCPUs (Intel Xeon).", "VASP, PBE single point with band energies (17 atoms, 5×5×5 k-mesh, bands at 70 k-points): 2.0 min on 32 vCPUs (Intel Xeon).", "Together these used 4.2 vCPU-hours."]}}